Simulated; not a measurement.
{"formula": "CaAlSiO4F", "space_group": "C2/c", "property": "large polarons", "method": {"name": "r²SCAN, by Fröhlich's model and Feynman's solution of it, from the band masses, the Born charges and the vibrations at Γ", "program": "dft", "known_error": "In our tests on six simple semiconductors and halides, the electrons' coupling lay within 20% of the value that follows from measurements in five (listed by Devreese, arXiv:cond-mat/0004497) and was half of it in CuCl (whose measured phonon we took from memory), and holes, edges of d or f bands and compounds of Pb, Bi or Po weren't tested."}, "notes": ["Masses are in electron masses, at the polar phonons' energy from each band edge, and α is the Fröhlich coupling. The model leaves out short-range forces, which can trap a carrier whatever its α.", "The remaining notes are on the crystal's structure and ground state.", "The gap in r²SCAN is typically 20 to 30% too narrow, by our tests."], "caution": "Some of these results are doubtful; see the notes after them.", "values": {"electron_frohlich_coupling": 2.52, "electron_polaron_binding_meV": 186, "electron_polaron_mass_m_e": 0.83, "hole_frohlich_coupling": 6.83, "hole_polaron_binding_meV": null, "hole_polaron_mass_m_e": null, "mean_longitudinal_polar_phonon_meV": 71}, "structure": {"cell": {"a": 6.445, "b": 8.502, "c": 6.922, "beta": 114.81}, "sites": [["Ca", "4e", 0, 0.3357, 0.25], ["Al", "4a", 0, 0, 0], ["Si", "4e", 0, 0.6855, 0.25], ["O", "8f", 0.0981, 0.2054, 0.6113], ["O", "8f", 0.1959, 0.4345, 0.9076], ["F", "4e", 0, 0.0677, 0.25]], "relaxed_in": "r²SCAN", "starting_structure": "a measured one from the Crystallography Open Database"}, "ground_state": {"method": "r²SCAN", "program": "dft", "energy_above_hull_meV_per_atom": 0, "magnetic_order": "none"}, "notes_on_the_results": {"notes": ["ε∞ is 2.78 and ε₀ is 9.06, and 1/ε∞ − 1/ε₀, as a mean over directions, is 0.247. The longitudinal polar modes that screen most lie between 20 and 127 meV. One mean stands for them only roughly.", "Electrons, at Γ: the conductivity mass is 0.50, and α uses ⟨√m⟩² = 0.50. Summed over the polar modes, α is 2.52, and with a mean phonon of 71 meV the length √(ħ/2mω) is 10.4 Å. The polaron is bound by 186 meV, and its mass is 0.83.", "Holes, at Γ: the conductivity mass is 3.2, and α uses ⟨√m⟩² = 3.5. Summed over the polar modes, α is 6.83, and with a mean phonon of 70 meV the length √(ħ/2mω) is 4.0 Å. The polaron is bound by 548 meV, and its mass is 62. By direction and band, the masses run from about 1.9 to 6.1 or more, so one mass stands for them only roughly. The polaron's binding and mass count as no value, since so strongly coupled a carrier may well trap itself and hop, which a large polaron's model doesn't describe."]}, "run_times": {"this_property": ["r²SCAN DFPT Γ-point phonons, permittivity and Born charges with their ground state (16 atoms, 63 k-points): 4.3 min on 16 vCPUs (Intel Xeon).", "r²SCAN single point with band energies (16 atoms, 63 k-points, bands at 105 k-points): 5 s on 16 vCPUs (AMD EPYC).", "Together these used 70 vCPU-minutes."]}}